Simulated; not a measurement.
{"formula": "SrPdCuSbAs", "space_group": "P4/nmm", "property": "optical response and colour of a metal", "method": {"name": "r²SCAN", "program": "dft", "known_error": "In our tests on 21 metals, its reflectance near 633 nm missed the measured one by 4 percentage points in the median, but by 19 to 28 in copper, TiN and AuAl₂, and in an earlier test by 38 in VN."}, "notes": ["The spectrum is that of independent particles, without local fields or spin–orbit coupling. The free electrons' damping isn't calculated, but taken as 0.1 eV. The transitions between bands are smeared by 0.1 eV, and their lifetimes, which would smooth peaks and dips, are left out.", "A reflectance is a flat surface's at normal incidence, and the colour is that of its mirror reflection in daylight. They and ε are means over polarisations. The film is free-standing and has that mean ε, and the sunlight is AM1.5G. The sphere is far smaller than the wavelength, and a value for a range is a mean over photon energy. The dip is the lowest clear local minimum from 390 to 750 nm, and its place is only rough.", "r²SCAN puts the filled d bands of Cu too high, so any transitions from them begin too low, in a true metal by some tenths of an eV.", "The lowest plasmon is taken as the first energy at which ε₁ rises through zero with an ε₂ under 2, or under 5 if that zero is sharp. The strongest peak of energy loss can lie far higher. Over 8 eV ε₁ often grazes zero, so the plasmon can be many eV wide, and another zero could have counted. Its energy hasn't been tested against measurement."], "structure": {"origin_choice": 2, "cell": {"a": 4.515, "c": 10.458}, "sites": [["Sr", "2c", 0.25, 0.25, 0.262], ["Pd", "2c", 0.25, 0.25, 0.6097], ["Cu", "2a", 0.75, 0.25, 0], ["Sb", "2c", 0.25, 0.25, 0.8659], ["As", "2b", 0.75, 0.25, 0.5]], "relaxed_in": "r²SCAN", "starting_structure": "a calculated one from the Open Quantum Materials Database"}, "values": {"unscreened_plasma_energy_of_free_electrons_eV": 4.03, "least_unscreened_plasma_energy_over_polarisations_eV": 2.6, "polarisation_of_plasmon_and_onset": "across c", "lowest_plasmon_eV": 13.76, "interband_onset_eV": null, "reflectance_percent": {"450 nm": 30, "550 nm": 28, "633 nm": 49, "650 nm": 53}, "permittivity_at_633_nm": {"ε1": -3.2, "ε2": 5.9}, "dip_in_reflectance": {"wavelength_nm": 510, "reflectance_percent": 20}, "interband_ε2": {"0.5 eV": 52, "0.75 eV": 51, "1 eV": 28, "1.25 eV": 21, "1.5 eV": 12, "2 eV": 5.6, "3 eV": 9.3, "5 eV": 7.9}, "plasmonic_quality_−ε1/ε2_at_633_nm": 0.54, "colour_CIELAB": {"L*": 63, "a*": 22, "b*": 4, "C*": 23}, "sunlight_absorbed_by_an_opaque_piece_percent": 44, "daylight_through_a_10_nm_film_percent": 61, "width_of_hyperbolic_range_eV": 0.0, "absorption_of_a_small_sphere_in_water_um2_per_um3": {"400 to 700 nm": 23, "700 to 1350 nm": 7.2}, "mean_interband_ε2_from_800_to_2500_nm": 32}, "ground_state": {"method": "r²SCAN", "program": "dft", "energy_above_hull_meV_per_atom": 45, "magnetic_order": "none"}, "notes_on_the_results": {"notes": ["The free electrons' plasma energy is 4.03 eV (4.6 across c and 2.6 along c). The plasmon is given for light polarised across c, where the crystal conducts best. That polarisation's ε₁ first rises through zero at 2.26 eV, but with an ε₂ of 5.1 that is too damped to count as a plasmon. The lowest zero that is sharp, or has little loss, is the plasmon at 13.76 eV. By axis, the lowest plasmons are: none under 8 eV (a zero at 2.26 eV is too damped) across c and 2.22 eV (a zero at 0.43 eV is too damped) along c.", "Up to 8 eV, the mean ε₂ of the transitions between bands has a local peak of 12 at 3.4 eV. For light polarised across c, the ε₂ of the transitions between bands is already over 1 at 0.3 eV, the lowest energy that is looked at, so no onset is given. A clear window, in which it stays under 1 just above the plasmon, is looked for only where the plasmon lies under 5 eV.", "At 633 nm, depending on the polarisation, it reflects 50% across c and 46% along c, a contrast of 4 points.", "Between 0.5 and 5 eV, a small sphere of it in water absorbs with its most prominent peak at 2.12 eV, where its cross-section for each volume is 39 μm² per μm³ and ε is −1.6 + 4.2i. By 5 eV that cross-section has risen further, to 57. The sphere's plasmon needs ε₁ near −3.5 and a small ε₂.", "From 4.30 eV to 5.13 eV, ε₁ is negative for one polarisation and positive for another, and that is the widest of several such stretches. But to count as hyperbolic it has to be larger in size than ε₂ in both, and no such range is 0.05 eV wide. Within that stretch it comes nearest at 5.02 eV, where ε is −0.61 + 7.8i across c and 0.63 + 8.2i along c."]}, "run_times": {"this_property": ["r²SCAN single point with independent-particle optics (10 atoms, 294 k-points, 147-point k-mesh for the optics, 159 bands, k·p interpolation between the k-points): 2.7 min on 4 vCPUs (Intel Xeon)."]}}